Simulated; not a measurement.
{"formula": "Sr2IrPdAl4", "space_group": "Amm2", "property": "electric field gradients and quadrupole couplings", "method": {"name": "r²SCAN", "program": "our DFT code", "known_error": "These runs use's own PAW data, which differ from the ground state's."}, "notes": ["The gradients are for atoms at rest. Vzz is the tensor's principal value of largest size. A coupling is the size of eQVzz/h, for the isotope's tabulated quadrupole moment Q (Stone, IAEA, INDC(NDS)-0833, 2021). A site's number counts its element's sites in the structure's order.", "Spin–orbit coupling is left out, which can move the gradients at and beside Ir. In our tests it moved some heavy elements' by next to nothing, and Bi's in Bi₂Se₃ by over half."], "structure": {"cell": {"a": 7.356, "b": 4.241, "c": 11.462}, "sites": [["Sr", "2a", 0, 0, 0], ["Sr", "2b", 0.5, 0, 0.0955], ["Ir", "2a", 0, 0, 0.2666], ["Pd", "2b", 0.5, 0, 0.8283], ["Al", "4c", 0.1841, 0, 0.732], ["Al", "4c", 0.3076, 0, 0.3641]], "relaxed_in": "r²SCAN", "starting_structure": "a calculated one from the Open Quantum Materials Database"}, "values": {"sites": {"Sr1": {"Vzz_1e21_V_per_m2": -9.37, "asymmetry": 0.62, "isotope": "87Sr", "quadrupole_coupling_size_MHz": 69.1, "highest_NQR_line_MHz": 11.2}, "Sr2": {"Vzz_1e21_V_per_m2": -6.35, "asymmetry": 0.75, "isotope": "87Sr", "quadrupole_coupling_size_MHz": 46.9, "highest_NQR_line_MHz": 7.44}, "Ir": {"Vzz_1e21_V_per_m2": 24.8, "asymmetry": 0.13, "Vzz_axis": "along c", "isotope": "191Ir", "quadrupole_coupling_size_MHz": 489, "highest_NQR_line_MHz": 245}, "Pd": {"Vzz_1e21_V_per_m2": 7.89, "asymmetry": 0.2, "isotope": "105Pd", "quadrupole_coupling_size_MHz": 126, "highest_NQR_line_MHz": 37.5}, "Al1": {"Vzz_1e21_V_per_m2": 3.79, "asymmetry": 0.42, "isotope": "27Al", "quadrupole_coupling_size_MHz": 13.4, "highest_NQR_line_MHz": 3.9}, "Al2": {"Vzz_1e21_V_per_m2": 3.36, "asymmetry": 0.42, "isotope": "27Al", "quadrupole_coupling_size_MHz": 11.9, "highest_NQR_line_MHz": 3.46}}}, "ground_state": {"method": "r²SCAN", "program": "our DFT code", "energy_above_hull_meV_per_atom": 1, "magnetic_order": "none"}, "notes_on_the_results": {"notes": ["By Löwdin's projections in our DFT code, Ir's d orbitals hold 8.25 electrons, and dxy + dx²−y² − (dxz + dyz)/2 − dz² is −0.10, with z along the axis of Vzz. These counts move charge from anions to cations, so they compare only between sites with like neighbours, and to about 0.03 electron. A positive imbalance makes Vzz more positive, but uneven p orbitals, which aren't counted, often outweigh it.", "The gradient at Pd is what is left of large parts that cancel. In our repeats of gradients over 0.3 × 10²¹ V/m² that passed our other checks, our DFT code's and VASP's sizes differed by over a quarter at 3 of 36 sites of Pd.", "The gradient at Ir is less sure than the known error says.", "At Sr1, Sr2, Pd, Al1 and Al2, a coarser mesh of k-points may change the gradient by up to a quarter, or by 0.04 × 10²¹ V/m² where it is small."]}, "run_times": {"this_property": ["Our DFT code, r²SCAN single point with electric field gradients (8 atoms, 2,240 k-points): 65 s on 4 vCPUs (Intel Xeon).", "Our DFT code, r²SCAN single point with electric field gradients on a coarser k-mesh as a check (8 atoms, 1,120 k-points): 65 s on 4 vCPUs (Intel Xeon).", "Our DFT code, r²SCAN single point (8 atoms, 540 k-points): 35 s on 4 vCPUs (AMD EPYC).", "Together these used 11 vCPU-minutes."]}}